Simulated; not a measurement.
{"formula": "LaAl(PO4)2", "space_group": "P-3", "property": "effective masses", "method": {"name": "r²SCAN without spin–orbit coupling or phonons, as the bare bands' conductivity masses, averaged over each edge's carriers at 300 K", "program": "The DFT code and BoltzTraP2 26.3.1"}, "notes": ["A carrier's mass is the harmonic mean over directions.", "The distance to the next band is the least at one k-point, among the states within 0.1 eV of the edge.", "Values are capped at 50 mₑ. A heavier mass is only rough, and the interpolation's noise can make it far too light.", "Coordinates of k are in the reciprocal axes of the conventional cell.", "The remaining notes are on the crystal's structure and ground state.", "The gap in r²SCAN is typically 20 to 30% too narrow, by our tests."], "caution": "Some of these results are doubtful; see the notes after them.", "values": {"electron_mass_mₑ": "over 50", "electron_masses_by_direction_mₑ": {"in the ab plane": "over 50", "along c": "over 50"}, "electron_density_of_states_mass_mₑ": "over 50", "conduction_bottom_at": "near k = (0.67, −0.33, 0.4)", "distance_to_the_next_conduction_band_eV": 0.02, "hole_mass_mₑ": 3.1, "hole_masses_by_direction_mₑ": {"in the ab plane": 3.5, "along c": 2.6}, "hole_density_of_states_mass_mₑ": 6.5, "effective_density_of_valence_states_at_300_K_per_cm3": 4.2e+20, "valence_top_at": "A", "distance_to_the_next_valence_band_eV": 0.0}, "structure": {"cell": {"a": 4.871, "c": 6.766}, "sites": [["La", "1a", 0, 0, 0], ["Al", "1b", 0, 0, 0.5], ["P", "2d", "1/3", "2/3", 0.2596], ["O", "2d", "1/3", "2/3", 0.0325], ["O", "6g", 0.0856, 0.3329, 0.3266]], "relaxed_in": "r²SCAN", "starting_structure": "a calculated one from the Alexandria database"}, "ground_state": {"method": "r²SCAN", "program": "dft", "energy_above_hull_meV_per_atom": 24, "magnetic_order": "none"}, "notes_on_the_results": {"notes": ["Electrons, whose edge lies at a point near k = (0.67, −0.33, 0.4): 290 mₑ in the ab plane and 1600 along c, with a harmonic mean of 400. Their density-of-states mass, with all bands and valleys, is 74 mₑ. At the edge's own wavevector, the next band lies 0.04 eV higher. Among the states within 0.1 eV of the edge, that vertical distance falls to about 0.02 eV.", "Two bands meet at the valence top.", "HSE06 puts the conduction bottom near k = (0, 0.33, 0.33), so the electrons' masses may differ from these."], "on_the_method": {"known_error": "We have no test on bands as narrow as its electrons' and holes', whose masses depend strongly on the functional, and whose real carriers often hop as small polarons."}}, "run_times": {"this_property": ["r²SCAN single point with band energies, 2 runs (12 atoms, 81 k-points): 6 s (bands at 1 k-point) and 11 s (bands at 68 k-points) on 4 vCPUs (AMD EPYC).", "r²SCAN single point with band energies, 4 runs (12 atoms, 81 k-points): from 10 s (bands at 296 k-points) to 11 s (bands at 320 k-points) on 16 vCPUs (AMD EPYC), summing to 43 s.", "BoltzTraP2, band interpolation and Boltzmann transport (12 atoms, 12 bands, 587 irreducible k-points): 16 s on 4 vCPUs (AMD EPYC).", "Together these used 14 vCPU-minutes."]}}